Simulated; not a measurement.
{"formula": "NaFe(SO4)F·2H2O", "space_group": "P2_1/m", "property": "surface energy and band edges", "of": {"face": "(1 0 1)", "termination": "2 H, with 2 H at 0.20 Å, 2 O at 0.47 Å, O at 0.64 Å and NaS at 2.04 Å beneath it as cut"}, "method": {"name": "r²SCAN+U (U = 2.5 eV on Fe) on a slab", "program": "dft", "known_error": "Magnets with a gap are untested, and on ten faces of other crystals ionisation energies were on average 0.8 eV too low in r²SCAN and 0.4 eV off in HSE06, and up to 1.7 and 1.1 too low. No slab in those tests had a U."}, "notes": ["The slab was started in the crystal's magnetic order, and no other was tried at the face.", "The band edges are the crystal's own, and leave out the face's states in the gap.", "The moments are sizes, for each element's outermost atoms, however deep those lie. Each is within a sphere whose radius is about 0.4 of its atom's shortest bond, so a change in that bond at the face changes the value by that alone.", "The cut isn't flat, but goes round some atoms.", "The cut breaks 12.5 Na–O (2.35 to 3.05 Å) bonds per nm², besides 10.0 H···O (1.81 to 1.88 Å) hydrogen bonds, for the two new faces together.", "The slab is bare and stoichiometric. A learned potential (PET-OMat) chose its cut and starting positions, from which r²SCAN+U relaxed it, with its middle held. A reconstruction may have been missed.", "The remaining notes are on the crystal's structure and ground state.", "In our tests on oxides, the gap in r²SCAN with a U missed measured ones by 0.5 eV on average, and was about as often too wide as too narrow.", "r²SCAN+U can choose the wrong magnetic order, or give one to a crystal that really has none."], "caution": "Some of these results are doubtful; see the notes after them.", "values": {"surface_energy_J_per_m2": 0.24, "ionisation_energy_eV": 4.6, "electron_affinity_eV": 1.01, "gap_at_face_eV": 3.49, "empty_surface_states_below_conduction_bottom_eV": 0.1, "tensile_surface_stress_averaged_over_directions_N_per_m": 0.3, "outer_atoms_move_out_from_slab_middle_A": {"H": {"least": -0.36, "greatest": 0.1}}, "moment_within_spheres_of_topmost_atoms_μB": {"Fe": 3.45}, "their_moment_within_spheres_in_the_crystal_μB": {"Fe": 3.44}}, "structure": {"cell": {"a": 5.739, "b": 7.355, "c": 7.246, "beta": 113.65}, "sites": [["Na", "2e", 0.3718, 0.25, 0.7986], ["Fe", "2a", 0, 0, 0], ["H", "4f", 0.3037, 0.5913, 0.3807], ["H", "4f", 0.4311, 0.0685, 0.3113], ["S", "2e", 0.8442, 0.25, 0.3039], ["O", "2e", 0.1061, 0.25, 0.4527], ["O", "2e", 0.6621, 0.25, 0.4071], ["O", "4f", 0.2143, 0.5859, 0.8274], ["O", "4f", 0.3399, 0.5469, 0.2681], ["F", "2e", 0.1197, 0.25, 0.9704]], "relaxed_in": "r²SCAN+U (U = 2.5 eV on Fe)", "starting_structure": "a calculated one from the Materials Project", "slab": {"atoms": 140, "thickness_A": 17.5, "surface_cell": {"a": 7.36, "b": 10.9, "gamma": 90.0}}}, "ground_state": {"method": "r²SCAN+U", "program": "dft", "energy_above_hull_meV_per_atom": 0, "magnetic_order": "antiferromagnetic"}, "notes_on_the_results": {"notes": ["Relaxing moves H atoms by up to 1.3 Å, so the values are of a face that has rearranged, and may no longer end as it was cut.", "The lowest of the face's empty states lies only 1.11 eV under the vacuum level, and so may reach well outside the face.", "A calculation of the band edges in HSE06 failed.", "In the slab's middle, the orbitals that have a U started from the crystal's own filling. Near its faces they went on from a thinner slab's, which had started from that too. The free atoms were slightly shaken. Some or all of the outer Fe ions ended in another filling than the crystal's. The outer ions' other fillings weren't searched, and one may lie lower."]}, "run_times": {"this_property": ["The learned potential PET-OMat, first guess at the structure, which DFT may not use (28 atoms): 11 s on 4 vCPUs (AMD EPYC).", "The learned potential PET-OMat, screening and relaxations of candidate slabs, 4 runs: from 3.1 min (at most 96 atoms, 1 face) to 14 min (at most 200 atoms, 6 faces) on 16 vCPUs (AMD EPYC), summing to 31 min.", "r²SCAN+U relaxation in a fixed cell, 9 runs (spin-polarised): from 40 s (28 atoms, 42 k-points, 6 steps) to 9.2 min (84 atoms, 6 k-points, cell with vacuum, 15 steps) on 16 vCPUs (AMD EPYC), summing to 29 min.", "r²SCAN+U single point, 12 runs (spin-polarised): from 12 s (28 atoms, 45 k-points) to 2.1 min (140 atoms, 6 k-points, cell with vacuum) on 16 vCPUs (AMD EPYC), summing to 8.5 min.", "r²SCAN+U single point with band energies, 5 runs (spin-polarised): from 9 s (28 atoms, 24 k-points, bands at 1 k-point) to 5.3 min (140 atoms, 6 k-points, bands at 17 k-points, cell with vacuum) on 16 vCPUs (AMD EPYC), summing to 10 min.", "HSE06 single point with band energies (28 atoms, 24 k-points, bands at 4 k-points, spin-polarised): 53 s on 16 vCPUs (AMD EPYC).", "HSE06 single point, 2 runs (56 atoms, spin-polarised, cell with vacuum): 53 min (4 k-points) and 59 min (6 k-points) on 16 vCPUs (AMD EPYC).", "HSE06 single point, unfinished (84 atoms, 4 k-points, spin-polarised, cell with vacuum): 5.2 h on 16 vCPUs (AMD EPYC).", "Together these used 134 vCPU-hours.", "These runs were for 3 cuts of its faces together."]}}